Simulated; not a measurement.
{"formula": "CaSi3", "space_group": "I4/mmm", "property": "orbital make-up of the electronic states", "method": {"name": "r²SCAN, with Löwdin's projections of the states", "program": "our DFT code", "known_error": "In our tests on 61 crystals, our DFT code and VASP agreed within 0.05 eV on a centre and 1 point on a share nine times in ten, but another choice of orbitals often changes a share by 10 to 60% of itself, and typically moves a centre by 0.1 eV, or by 0.3 for an early metal's d and 0.7 for a metal's p."}, "notes": ["Our DFT code projects the states on free atoms' orbitals, made orthogonal by Löwdin's method, and our own script averages over energy, so counts and shares are approximate.", "A shell's centre is the mean energy of the middle 80% of its filled states, over all its element's atoms, and its marks are the means around their 10% and 90% points. Its count includes its share of the bonds, so a formally empty shell has one too.", "Energies are from the Fermi level, and states are counted down to −17 eV. A shell may have gaps between its marks, so its centre is a mean and needn't be a level. Weight in a distant band can pull a mark far out, and the centre too.", "Densities of states are of both spins, and are converged to about 5%, except beside narrow peaks and in dips. Those at the Fermi level are averaged over about 0.1 eV, so beside a steep edge they take in its tail.", "The rest of the states lies in shells that aren't named, such as most elements' outer s, or in no orbital, as between the atoms. Most metals' empty p shells aren't projected on, so their neighbours' counts and shares take in part of that weight.", "The empty d shell of Ca is projected on for the shares, and not for the counts.", "The d shell of Ca is wide enough to take in part of the neighbours' states, so its weight at the Fermi level can be too high."], "values": {"filled_shells": {"Si 3p": {"electrons_per_atom": 3.0, "centre_eV": -3.72, "lower_mark_eV": -9.0, "upper_mark_eV": -0.8}}, "states_at_the_fermi_level_per_eV_per_atom": 0.28, "mean_states_per_eV_per_atom_in_ranges_from_the_fermi_level": {"−1.5 to 0 eV": 0.37, "−0.3 to 0 eV": 0.34, "0 to 0.3 eV": 0.28, "0 to 1.5 eV": 0.3}, "shares_at_the_fermi_level_percent": {"Si 3p": 63, "Ca 3d": 17, "the rest": 20}, "states_at_the_fermi_level_per_eV_per_atom_of_its_element": {"Ca 3d": 0.2, "Si 3p": 0.24}}, "structure": {"cell": {"a": 7.215, "c": 11.397}, "sites": [["Ca", "4d", 0, 0.5, 0.25], ["Ca", "4e", 0, 0, 0.177], ["Si", "8i", 0.3353, 0, 0], ["Si", "16m", 0.188, 0.188, 0.3959]], "relaxed_in": "r²SCAN", "starting_structure": "a calculated one from the Materials Project"}, "ground_state": {"method": "r²SCAN", "program": "our DFT code", "energy_above_hull_meV_per_atom": 163, "magnetic_order": "none"}, "notes_on_the_results": {"notes": ["Within 1.5 eV of the Fermi level the density of states, per eV and atom and averaged over about 0.1 eV, is highest (0.43) at the upper end of that range. Within 1.5 eV of the Fermi level it is lowest (0.19) at +0.60 eV."]}, "run_times": {"this_property": ["Our DFT code, r²SCAN single point with density of states, 2 runs (16 atoms, 6×6×6 k-mesh, 12×12×12 k-mesh for the density of states): 19 s each on 16 vCPUs (AMD EPYC).", "Of these, the runs added for the analysis of the shells (methods run: r²SCAN) used 5.1 vCPU-minutes.", "Of these, the runs added for the analysis of the Fermi level (methods run: r²SCAN) used 5.1 vCPU-minutes.", "A calculation may also rest on runs that weren't added for it."]}}